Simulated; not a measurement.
{"property": "capture of carriers at a defect's level", "host": "wurtzite ZnO", "formula": "ZnO", "space_group": "P6_3mc", "defect": "Li on a site of Zn next to a vacancy of Zn", "symbol": "Li_Zn–v_Zn", "level": "(-2/-3)", "method": "Every value is calculated by DFT, and not measured, in our plane-wave PAW DFT code. Each is under its method's name: the screened hybrid HSE06; DD-r²SCAN, which is r²SCAN with a share of 1/ε∞ = 0.229 of unscreened exact exchange; the middle-range hybrid HISS; or plain r²SCAN, whose gap is too narrow. The cell has 140 sites, on r²SCAN's lattice, with one mean-value k-point and smooth cutoffs centred on 510 eV (HSE06 and HISS) and 540 eV (DD-r²SCAN and r²SCAN). Each charge's start came from a search of many sites, shapes and spins in r²SCAN and HSE06, on an earlier build, or from further HSE06 relaxations that bettered it. HSE06 relaxed those starts. To find two states that a downhill path joins, one charge's structure is then given the other charge and relaxed. Each method relaxed both states at those spins, and followed each along the line through the minima, with closed shells kept unpolarised. Lower electronic states were searched for at both minima's structures, and not at the other points. The points take a looser SCF tolerance than the default, which moved a test's energy by under 0.2 meV. Where the carrier leaves its orbital on the defect, the difference of the two curves is extended as a straight line. Levels have Kumagai and Oba's correction (Phys. Rev. B 89, 195205), and count from that method's own band edges. The ions beyond the cell are added, as a second vibration that a point charge displaces, to the relaxation energies, Huang–Rhys factors, light, barriers and cross-sections. Cross-sections follow Alkauskas, Yan and Van de Walle (Phys. Rev. B 90, 075202), on each method's anharmonic curves. All take HSE06's electron–phonon coupling with the bands within 26 meV of the edge, uncorrected for the cell's charge, and a point charge's Sommerfeld factor at HSE06's harmonic mean mass. That analysis is by our own code. There is no spin–orbit coupling, dispersion term, vibrational entropy or narrowing of the gap by vibrations.", "lab_check": {"result": "This kind missed most of the marks that were set before it was compared with measurements. Only its levels passed. The figures are HSE06's, mostly for Si, Ge and GaN, and no gate oxide or silicon nitride was checked.", "levels": "Passed in HSE06 and DD-r²SCAN, and missed in the other two. 55 of 57 were found, and missed by 0.13 eV on average (10% of the gap), and by up to 0.67. DD-r²SCAN's missed by 0.13, HISS's by 0.18 and r²SCAN's by 0.28. Differences within a host missed by 0.14 eV, which is 90% of their mean size, though those over 0.2 eV had the right sign in 93% of pairs. The only three in oxides (Ga₂O₃ and ZnO) were all about 0.4 eV too shallow (34 to 71% of their depth). HSE06's gaps of GaN and AlN are 8% too narrow, and the other hybrids' 5 to 16% too wide. Oxides' gaps may be further off.", "relaxation_energies": "Missed. 20 were too large by 0.17 eV on average (53% of the measured mean), as an offset and not a factor, and the other hybrids' were larger still. In GaN about 0.07 eV of that comes from how the measured ones are defined. Changes within a host were good to 28%, and those over 0.1 eV had the right sign in 96% of pairs. Ten phonon energies were 37% too low, largely as they leave out the ions beyond the cell.", "light": "Missed. All 16 energies were too low, by 0.45 eV on average (17%; DD-r²SCAN's missed by 12% and HISS's by 11%) and by up to 1.3 in ZnO, though changes over 0.2 eV within a host all had the right sign. Ten widths in GaN were within 11% on average, but their order was unreliable.", "cross_sections": "Missed badly. 30 of 44 got a value. The 16 that release under three times their relaxation energy were off by a median factor of 10, and by up to 10⁵. The other 14 were off by a median factor of about 6,000, and by up to 10¹⁰ or more, nearly all too low, as were all 7 at attractive centres.", "barriers": "Missed. The cross-sections' own had a value for only 11, which missed by 0.02 eV on average, or as much as their size. Of the 16 classical barriers on the curves, 8 were under 0.1 eV, and the rest were 0.12 to 2.3 eV. So a high barrier or a small cross-section here doesn't show that the real capture is slow."}, "known_error": "A random sample, of 69 levels of 25 defects, was repeated in HSE06 in a cell about twice as large, at one k-point. In gaps over 2 eV the levels moved by 0.3% of the gap on average, the relaxation energies by 1.5% of their mean and the barriers by 5% of theirs. In narrower gaps those were 1.3%, 7% and 27%, the last mostly in a few cases. Cross-sections typically moved under twofold, but at worst by over 10⁵ (in Ge). By the later, fuller set of those repeats, about one in nine distances between the minima, and one in seven Huang–Rhys factors, moved by 10% or more. Searching 26 crossings in all coordinates changed their barriers by about 20% of their mean, and lowered 5 by over 0.1 eV. In a small cell, VASP's HSE06 repeated 172 sums of the two relaxation energies to 0.3% of their mean in the wider gaps, and to 0.5% in the narrower. In one more it ended in another electronic state, and was 55% higher. A barrier that rests on an extended curve is rough. Searching 61 defects again, with three times the random moves, found a lower state at 7 of their 183 stable charges (4%).", "definitions": "Q is the mass-weighted distance along the straight line from the higher charge's minimum (x = 0) to the lower's (x = 1). A charge's relaxation energy is its energy at the other's structure above its own minimum. Its phonon energy is from the cell's curvature along Q about that minimum, and its Huang–Rhys factor counts the phonons in its relaxation. A barrier on the curves is the least classical energy at which the two states meet, with the carrier at its band's edge. Tunnelling or a crossing off the line can make a real activation energy far lower, and a repulsive centre's field adds to it. Marcus's is (released − λ)²/4λ, for the mean relaxation energy λ, where the two are within twofold. A capture is inverted if it releases more than the final charge's relaxation energy. Light's energies are vertical ones, between the level and that band's edge. They're given where they lie in the gap and both charges keep the carrier on the defect, and don't show that it glows. A width is at half height, for a Gaussian. It takes one vibration along the line for all those in the cell, and so is narrower than they would give wherever soft and stiff ones both take part. A cross-section is for direct capture by many phonons alone, into one final structure, and is the coefficient over √(3kT/m), with the density-of-states mass. It leaves out capture through excited or hydrogen-like states, other vibrations, Auger capture and light, so a real one can be far larger. The carrier is taken to be in its band, though many oxides trap holes by themselves. A host's atom between the sites, with an empty site beside it, has sometimes just swung aside by about 1 Å, with its bonds whole. A small v is a vacancy.", "notes_with_values_in_HSE06_unless_they_name_another_method": ["Some of these results are doubtful; see the notes after them."], "band_gap_eV": {"HSE06": 2.54, "DD-r²SCAN": 3.35, "HISS": 3.46, "r²SCAN": 1.26}, "level_above_valence_band_eV": {"HSE06": 2.13, "DD-r²SCAN": 2.67, "HISS": 2.74, "r²SCAN": 1.21}, "distance_between_the_minima_u½Å": {"HSE06": 2.66, "DD-r²SCAN": 2.64, "HISS": 2.59, "r²SCAN": 1.99}, "longest_move_of_an_atom_Å": {"HSE06": 0.19, "DD-r²SCAN": 0.19, "HISS": 0.19, "r²SCAN": 0.12}, "part_of_each_relaxation_energy_from_ions_beyond_the_cell_eV": 0.21, "states": [{"charge": -2, "net_spin_μB": 1, "structure_in_HSE06": "One Li lies on a 4-fold site of Zn, with 4 O at 1.92 to 1.99 Å. A 4-fold site of Zn is empty, 3.31 Å from the Li.", "relaxation_energy_eV": {"HSE06": 0.81, "DD-r²SCAN": 0.89, "HISS": 0.98, "r²SCAN": 0.38}, "phonon_energy_meV": {"HSE06": 27, "DD-r²SCAN": 28, "HISS": 30, "r²SCAN": 20}, "Huang_Rhys_factor": {"HSE06": 26.0, "DD-r²SCAN": 28.0, "HISS": 29.0, "r²SCAN": 11.0}}, {"charge": -3, "net_spin_μB": 0, "structure_in_HSE06": "One Li lies on a 4-fold site of Zn, with 4 O at 1.83 to 2.01 Å. A 4-fold site of Zn is empty, 3.23 Å from the Li.", "relaxation_energy_eV": {"HSE06": 0.92, "DD-r²SCAN": 0.98, "HISS": 1.05, "r²SCAN": 0.54}, "phonon_energy_meV": {"HSE06": 30, "DD-r²SCAN": 32, "HISS": 34, "r²SCAN": 27}, "Huang_Rhys_factor": {"HSE06": 26.0, "DD-r²SCAN": 27.0, "HISS": 28.0, "r²SCAN": 15.0}}], "electron_capture": {"reaction": "Li_Zn–v_Zn(-2) + e⁻ → Li_Zn–v_Zn(-3)", "centre": "repulsive", "energy_released_eV": {"HSE06": 0.41, "DD-r²SCAN": 0.68, "HISS": 0.72, "r²SCAN": 0.05}, "barrier_on_the_curves_eV": {"HSE06": 0.07, "DD-r²SCAN": 0.02, "HISS": 0.02, "r²SCAN": 0.09}, "Marcus's_barrier_eV": {"HSE06": 0.06, "DD-r²SCAN": 0.02, "HISS": 0.02, "r²SCAN": 0.09}, "absorbed_light_that_frees_the_carrier_eV": {"HSE06": 1.22, "DD-r²SCAN": 1.57, "HISS": 1.7, "r²SCAN": 0.43}, "direct_multiphonon_cross_section_at_300_K_cm²": {"HSE06": 3.3e-20, "DD-r²SCAN": 2e-19, "HISS": 1.7e-19, "r²SCAN": 4.6e-21}, "its_range_among_the_hybrids_in_decades": 0.8, "in_HSE06": {"coupling_eV_per_u½Å": 0.012, "coupling_taken_at": "Li_Zn–v_Zn(-3)", "Sommerfeld_factor_at_300_K": 0.00053, "coefficient_at_300_K_cm³_per_s": 7.7e-13, "cross_section_cm²": {"150 K": 1.2e-21, "450 K": 1.5e-19}, "its_activation_energy_near_300_K_eV": 0.11}}, "hole_capture": {"reaction": "Li_Zn–v_Zn(-3) + h⁺ → Li_Zn–v_Zn(-2)", "centre": "attractive", "energy_released_eV": {"HSE06": 2.13, "DD-r²SCAN": 2.67, "HISS": 2.74, "r²SCAN": 1.21}, "barrier_rests_on_an_extended_curve_in": "HSE06, DD-r²SCAN, HISS and r²SCAN", "Marcus's_barrier_eV": {"HSE06": 0.46, "DD-r²SCAN": 0.81, "HISS": 0.73, "r²SCAN": 0.31}, "emitted_light_eV": {"HSE06": 1.32, "DD-r²SCAN": 1.78, "HISS": 1.76, "r²SCAN": 0.83}, "its_width_at_0_K_eV": {"HSE06": 0.39, "DD-r²SCAN": 0.43, "HISS": 0.46, "r²SCAN": 0.31}, "doubts_on_the_cross_section": "An attractive centre often captures much faster through its hydrogen-like states.", "direct_multiphonon_cross_section_at_300_K_cm²": {"HSE06": 2e-19, "DD-r²SCAN": 1e-22, "HISS": 4.4e-22, "r²SCAN": 2.6e-17}, "its_range_among_the_hybrids_in_decades": 3.3, "in_HSE06": {"coupling_eV_per_u½Å": 0.026, "coupling_taken_at": "Li_Zn–v_Zn(-2)", "Sommerfeld_factor_at_300_K": 45.0, "coefficient_at_300_K_cm³_per_s": 1.8e-12, "cross_section_cm²": {"150 K": 2.8e-20, "450 K": 1.8e-18}, "its_activation_energy_near_300_K_eV": 0.12}}, "agreement_between_methods": {"the_level_lies": {"in the gap's upper half": "HSE06, DD-r²SCAN, HISS and r²SCAN"}, "the_lower_barrier_on_the_curves_is": {"the electron's": "HSE06, DD-r²SCAN, HISS and r²SCAN"}, "the_electron's_capture_is": {"not inverted": "HSE06, DD-r²SCAN, HISS and r²SCAN"}, "the_hole's_capture_is": {"inverted": "HSE06, DD-r²SCAN, HISS and r²SCAN"}, "range_of_λ_among_the_hybrids_as_percent_of_its_mean": 16}, "atoms_in_HSE06": {"orbital_that_takes_the_carrier": "By Löwdin's projections at x = 0.5 and one k-point, which can make like atoms differ, it has 81% on O4 (mostly p), and 2% on the half of the atoms that is furthest from the defect.", "bonds_and_near_distances_that_change_most_Å_from_-2_to_-3": ["O4–Li1 1.988 → 1.831", "O7–O5 3.580 → 3.718", "O7–O6 3.589 → 3.721", "Zn2–O4 1.968 → 1.845", "Zn1–O4 1.972 → 1.850", "O5–O6 3.531 → 3.607", "O9–Zn1 1.982 → 2.058", "O1–Li1 1.921 → 1.993", "Zn2–O8 1.972 → 2.042"], "shortest_distances_between_a_vacancy's_neighbours_Å": ["O–O 3.53 → 3.61 (3.24 in the perfect crystal)", "O–O 3.62 → 3.62 (3.24 in the perfect crystal)", "O–O 3.62 → 3.65 (3.24 in the perfect crystal)", "O–O 3.58 → 3.72 (3.21 in the perfect crystal)", "O–O 3.59 → 3.72 (3.21 in the perfect crystal)", "O–O 3.68 → 3.70 (3.21 in the perfect crystal)"], "columns": "atom | place at x = 0, in Å from the defect's middle | move to x = 1, in Å | moments at x = 0 and 1, in μB | Bader charges likewise", "nearest_atoms": ["Li1 | -1.66 0.05 0.04 | 0.08 -0.10 -0.06 | 0.01 0.00 | 0.89 0.89", "O1 | -1.60 1.84 -0.65 | -0.01 0.00 0.00 | 0.00 0.00 | -1.35 -1.34", "O2 | -1.60 -0.04 1.96 | -0.01 0.00 0.01 | 0.00 0.00 | -1.35 -1.34", "O3 | -3.18 -0.97 -0.65 | -0.07 0.00 0.01 | 0.02 0.00 | -1.33 -1.34", "O4 | -0.23 -1.10 -0.74 | 0.04 0.04 0.07 | 0.87 0.00 | -0.77 -1.34", "O5 | 3.39 -1.08 -0.71 | 0.06 -0.01 -0.01 | 0.01 0.00 | -1.29 -1.29", "O6 | 1.64 1.99 -0.71 | 0.03 0.06 0.00 | 0.01 0.00 | -1.29 -1.29", "O7 | 1.65 -0.06 2.24 | 0.02 0.01 0.13 | 0.00 0.00 | -1.30 -1.31", "Zn1 | 0.06 -0.95 -2.69 | -0.01 0.00 0.19 | 0.02 0.00 | 1.31 1.28", "Zn2 | 0.05 -2.90 0.01 | -0.01 0.12 -0.05 | 0.02 0.00 | 1.31 1.28", "O8 | -1.57 -3.79 -0.66 | -0.02 -0.05 0.01 | 0.02 0.00 | -1.31 -1.31", "O9 | 0.04 -2.84 -3.28 | 0.00 0.00 -0.02 | 0.00 0.00 | -1.31 -1.31"]}, "curves_in_HSE06": {"columns": "x | Q in u½Å | the cell's energy in eV above its own minimum, of Li_Zn–v_Zn(-2) | of Li_Zn–v_Zn(-3). Brackets mark a point that the curve leaves out, as one charge's electrons are changing their state there or before it, and a dash one that wasn't obtained.", "points": ["-2.18 | -5.80 | 2.588 | (5.516)", "-1.57 | -4.19 | 1.389 | 3.926", "-1.01 | -2.70 | 0.591 | 2.584", "-0.48 | -1.28 | 0.136 | 1.484", "0.00 | 0.00 | 0.000 | 0.710", "0.25 | 0.67 | 0.038 | 0.409", "0.50 | 1.33 | 0.151 | 0.186", "0.75 | 2.00 | 0.341 | 0.048", "1.00 | 2.66 | 0.601 | 0.000", "1.43 | 3.81 | (1.143) | 0.151", "1.85 | 4.93 | – | 0.616", "2.26 | 6.03 | – | 1.418", "2.68 | 7.14 | – | 2.621"]}, "host_crystal": {"primitive_cell_Å": ["3.2354 0.0000 0.0000", "-1.6177 2.8020 0.0000", "0.0000 0.0000 5.2115"], "supercell_matrix": [[2, 4, -1], [1, -3, -1], [-4, -3, -1]], "nearest_image_Å": 12.4, "means_over_directions_in_r²SCAN": {"optical_permittivity": 4.36, "static_permittivity": 9.08, "mean_longitudinal_optical_phonon_meV": 70}, "masses_of_one_band_and_valley_in_HSE06": {"electron": {"density_of_states": 0.25, "harmonic_mean": 0.25}, "hole": {"density_of_states": 1.7, "harmonic_mean": 0.7}}}, "notes_on_the_results": {"notes_with_values_in_HSE06_unless_they_name_another_method": ["This Li_Zn–v_Zn(-3) lies 0.10 eV above the lowest that was found at that charge, and so is metastable. The level between the two charges' lowest states is at 2.03 eV from the valence band's edge.", "In the search for starts this pair at -3 lay above its separated parts at every Fermi level, so there it isn't bound, and would last only while they can't move."]}, "run_times": ["HSE06 relaxation and search for lower electronic states in our DFT code, 4 runs (139 atoms): 20 to 32 s each on one H100.", "HSE06 in our DFT code: both charges' relaxations, the points of both curves, and the searches for lower electronic states (139 atoms): 155 s on one H100.", "HSE06 relaxation of the perfect supercell, and band edges in the primitive cell, in our DFT code (140 atoms): 13 s on one H200.", "HSE06 electron–phonon couplings with the band edges in our DFT code (139 atoms): 136 s on one H100.", "DD-r²SCAN in our DFT code: both charges' relaxations, the points of both curves, and the searches for lower electronic states (139 atoms): 201 s on one H100.", "DD-r²SCAN relaxation of the perfect supercell, and band edges in the primitive cell, in our DFT code (140 atoms): 17 s on one H200.", "HISS in our DFT code: both charges' relaxations, the points of both curves, and the searches for lower electronic states (139 atoms): 212 s on one H100.", "HISS relaxation of the perfect supercell, and band edges in the primitive cell, in our DFT code (140 atoms): 26 s on one H200.", "r²SCAN in our DFT code: both charges' relaxations, the points of both curves, and the searches for lower electronic states (139 atoms): 745 s on 32 vCPUs (AMD EPYC 9755).", "r²SCAN relaxation of the perfect supercell, and band edges in the primitive cell, in our DFT code (140 atoms): 12 s on 32 vCPUs (AMD EPYC)."]}